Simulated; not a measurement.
{"formula": "MgNbCo2", "space_group": "P4/mmm", "property": "electric field gradients and quadrupole couplings", "method": {"name": "r²SCAN", "program": "dft", "known_error": "In our tests on 74 crystals, none a known magnet or with a U, 83 quadrupole couplings lay typically 10% from the measured ones, but small ones can be far off, and in four salts with nearly degenerate d orbitals Fe's Mössbauer splittings were mostly 1.6 to 3 times too large."}, "notes": ["The gradients are for atoms at rest. Vzz is the tensor's principal value of largest size. A coupling is the size of eQVzz/h, for the isotope's tabulated quadrupole moment Q (Stone, IAEA, INDC(NDS)-0833, 2021).", "The gradients are those of the magnetic state, whose order, uneven filling of the orbitals or slight distortion can give a site a gradient or an asymmetry that the structure's symmetry forbids. Where it makes a site's atoms differ, the largest is given. An NQR line leaves out the hyperfine field of that order, which would split it.", "The remaining notes are on the crystal's structure and ground state.", "r²SCAN puts the magnetic metals Cr, Fe and Co too low in energy beside many of their compounds, so one that has been made can seem unstable, most of all where that element is among its competing phases.", "r²SCAN can give a metal moments that are too large, or that the real one lacks, and can choose the wrong order."], "caution": "Some of these results are doubtful; see the notes after them.", "structure": {"cell": {"a": 3.063, "c": 6.264}, "sites": [["Mg", "1a", 0, 0, 0], ["Nb", "1b", 0, 0, 0.5], ["Co", "2h", 0.5, 0.5, 0.2787]], "relaxed_in": "r²SCAN", "starting_structure": "a calculated one from the Alexandria database"}, "values": {"sites": {"Mg": {"Vzz_1e21_V_per_m2": -0.86, "asymmetry": 0.0, "isotope": "25Mg", "quadrupole_coupling_size_MHz": 4.13, "highest_NQR_line_MHz": 1.24}, "Nb": {"Vzz_1e21_V_per_m2": 3.86, "asymmetry": 0.0, "Vzz_axis": "along c", "isotope": "93Nb", "quadrupole_coupling_size_MHz": 29.8, "highest_NQR_line_MHz": 4.97}, "Co": {"Vzz_1e21_V_per_m2": -3.6, "asymmetry": 0.0, "isotope": "59Co", "quadrupole_coupling_size_MHz": 36.6, "highest_NQR_line_MHz": 7.84}}}, "ground_state": {"method": "r²SCAN", "program": "dft", "energy_above_hull_meV_per_atom": 32, "magnetic_order": "antiferromagnetic"}, "notes_on_the_results": {"notes": ["By Löwdin's projections, Nb's d orbitals hold 4.57 electrons, and dxy + dx²−y² − (dxz + dyz)/2 − dz² is −0.02, with z along the axis of Vzz. These counts move charge from anions to cations, so they compare only between sites with like neighbours, and to about 0.03 electron. A positive imbalance makes Vzz more positive, but uneven p orbitals, which aren't counted, often outweigh it.", "At Mg and Co, a coarser mesh of k-points may change the gradient by up to a quarter, or by 0.04 × 10²¹ V/m² where it is small.", "The remaining notes are on the crystal's structure and ground state.", "Another structure of this formula, one built by analogy with a form of NbCo₂Zn, in space group Fm-3m, lies 20 meV per atom below the crystal."]}, "run_times": {"this_property": ["r²SCAN single point with electric field gradients, 2 runs (8 atoms, spin-polarised): 18 s (1,734 k-points) and 33 s (3,528 k-points) on 16 vCPUs.", "r²SCAN single point (8 atoms, 768 k-points, spin-polarised): 70 s on 4 vCPUs (Intel Xeon).", "Together these used 18 vCPU-minutes."]}}